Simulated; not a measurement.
{"formula": "MgNi3C", "space_group": "Pm-3m", "property": "sound speeds, the Debye temperature, and rough estimates of the thermal conductivity", "method": {"name": "Christoffel's equation for sound, starting from the crystal as relaxed in r²SCAN+D3", "program": "dft", "in_general": "The elastic constants, from strained cells in the ground state's own method, give the speeds and the Debye temperature. Cahill's model gives the conductivity of a glass, and Slack's formula a rough one for the crystal, with no scattering calculated and the anharmonicity guessed from Poisson's ratio. In our test on 51 measured crystals, with r²SCAN's elastic constants, Slack's was typically off by a factor of 2.6, either way. The ground state's own program gives the stresses. Our own scripts fit the elastic constants to them, and apply the published formulas."}, "caution": "Some of these results are doubtful; see the notes after them.", "values": {"longitudinal_sound_speed_of_a_polycrystal_in_km/s": null, "shear_sound_speed_of_a_polycrystal_in_km/s": null, "Debye_mean_of_the_sound_speeds_in_km/s": null, "highest_sound_speed_in_any_direction_in_km/s": null, "lowest_sound_speed_in_any_direction_in_km/s": null, "acoustic_impedance_of_a_polycrystal_in_MRayl": null, "Debye_temperature_from_the_elastic_constants_in_K": null, "least_lattice_thermal_conductivity_at_300_K_by_Cahill's_model_in_W/(m_K)": null, "lattice_thermal_conductivity_at_300_K_by_Slack's_formula_in_W/(m_K)": null}, "structure": {"cell": {"a": 3.765}, "sites": [["Mg", "1a", 0, 0, 0], ["Ni", "3c", 0, 0.5, 0.5], ["C", "1b", 0.5, 0.5, 0.5]], "relaxed_in": "r²SCAN+D3", "starting_structure": "a calculated one from the Materials Project"}, "notes_on_the_results": {"notes": ["Sound, from the elastic constants by the DFT code's r²SCAN+D3: not settled. A strained cell lies 0.8 meV per atom lower than it would if its stress were linear in the strain, so the stresses give no reliable elastic constants. That can happen where a strain lets an open shell's orbitals or spins settle into another state, or where the crystal is near an instability."]}, "run_times": {"this_calculation": ["r²SCAN+D3 relaxation in a fixed cell for the elastic constants, 3 runs (5 atoms, 18×18×18 k-mesh, spin-polarised, 1 step): 14 to 77 s each on 16 vCPUs (AMD EPYC), summing to 2.5 min."]}}